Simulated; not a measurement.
{"formula": "AgZnInTe3", "space_group": "Cm", "property": "spin–orbit splittings at the band edges", "method": {"name": "r²SCAN with spin–orbit coupling", "program": "dft", "known_error": "In our tests on 11 semiconductors with no atom heavier than tellurium, r²SCAN's split-off energies were typically 5% under the measured ones (in Carrier and Wei, arXiv:cond-mat/0403409), while its gaps are usually too narrow, and its spin splittings have had only one test against measurement (Sakano et al., arXiv:1205.3005)."}, "notes": ["The bands, and so the gap, were made self-consistent with spin–orbit coupling, with no atom moved.", "Coordinates of k are in the reciprocal axes of the conventional cell.", "The remaining notes are on the crystal's structure and ground state.", "r²SCAN+rVV10 puts Cu's and Ag's filled d levels too high, so such a compound's gap is typically 0.6 to 1.1 eV too narrow, and can close.", "With spin–orbit coupling a gap in r²SCAN+rVV10 is usually too narrow, so it needn't be nearer the real one than the gap without."], "caution": "Some of these results are doubtful; see the notes after them.", "structure": {"cell": {"a": 14.822, "b": 4.448, "c": 6.369, "beta": 115.51}, "sites": [["Ag", "2a", 0, 0, 0], ["Zn", "2a", 0.3391, 0, 0.3388], ["In", "2a", 0.6687, 0, 0.6555], ["Te", "2a", 0.1748, 0, 0.9368], ["Te", "2a", 0.4945, 0, 0.2492], ["Te", "2a", 0.8377, 0, 0.5659]], "relaxed_in": "r²SCAN+rVV10", "starting_structure": "a calculated one, made by putting other elements into a structure from the Materials Project or the Crystallography Open Database and relaxing it with the learned potential PET-OMat"}, "values": {"r²SCAN_gap_without_the_coupling_eV": 0.59, "r²SCAN_gap_with_the_coupling_eV": 0.48, "valence_top_at": "near k = (0.03, 0, 0)", "conduction_bottom_at": "Γ", "valence_spin_splitting_meV": 7, "valence_spin_splitting_coefficient_α_eV_Å": 0.34, "conduction_spin_splitting_meV": 2, "conduction_spin_splitting_coefficient_α_eV_Å": 0.33}, "ground_state": {"method": "r²SCAN+rVV10", "program": "dft", "energy_above_hull_meV_per_atom": 14, "magnetic_order": "none"}, "notes_on_the_results": {"notes": ["r²SCAN's gap with the coupling, 0.48 eV, is well under HSE06's with spin–orbit coupling, 0.86, which can make the spin splittings many times too large.", "Without the coupling, the valence edge at Γ has three levels within 370 meV. With it, the second pair of levels there lies 242 meV lower than the first, and the third 819 meV lower. The closest fit to one threefold level has a split-off energy of 646 meV. That doesn't count as a value, since levels so far apart may be unrelated, and fit by chance.", "Without the coupling, the conduction edge isn't a threefold level that lies clear of the other bands, so it gets no split-off energy.", "Spins at the valence edge: the band's two branches lie 7.1 meV apart. The edge lies 0.014 Å⁻¹ from Γ, where time reversal makes them meet, and 1.8 meV higher than the band there. Near Γ they part by 2αk, with a linear coefficient α of 0.34 eV Å along [0 1 0], 0.28 roughly along [1 0 0], and next to nothing at right angles to both. The spins circle round the point at right angles to k, in Rashba's pattern. Their component along any one axis makes up at most 70% of their squared length, with each direction of k weighted by its splitting squared. But the spin–orbit field that splits the branches keeps less to one axis than the spins do, since they follow it more fully along some axes than along others. The field's share, which is the largest α² over the sum of α² along α's three principal axes, is 60%, and counts as the overall share.", "Spins at the conduction edge: the band's two branches lie 2.4 meV apart. The edge lies 0.004 Å⁻¹ from Γ, where time reversal makes them meet, and under 1 meV lower than the band there. Near Γ they part by 2αk, with a linear coefficient α of 0.33 eV Å along [0 1 0], 0.13 along [1 0 2], and next to nothing at right angles to both. The spins mix Rashba's pattern with Dresselhaus's. Their component along any one axis makes up at most 86% of their squared length, with each direction of k weighted by its splitting squared."]}, "run_times": {"this_property": ["r²SCAN single point, 2 runs (6 atoms): 5 s (48 k-points) and 27 s (192 k-points) on 4 vCPUs.", "r²SCAN single point with band energies (6 atoms, 135 k-points, bands at 164 k-points): 12 s on 16 vCPUs (AMD EPYC).", "r²SCAN single point with band energies (6 atoms, 135 k-points, bands at 16 k-points): 12 s on 4 vCPUs (AMD EPYC).", "r²SCAN+SOC single point with band energies (6 atoms, 72 k-points, with a search for the band edges): 95 s on 16 vCPUs (AMD EPYC).", "Together these used 31 vCPU-minutes."]}}